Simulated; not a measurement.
{"formula": "Ag2Al2TeSe3", "space_group": "C2", "property": "point defect", "of": {"defect": "Te vacancy"}, "method": {"name": "HSE06 supercell at one k-point, with the atoms held where r²SCAN+rVV10 left them after a search in PBEsol, and corrected for its size", "program": "VASP 6.6.1, with our DFT code for the band gap and the permittivities, and pydefect 0.10.1 for the correction", "known_error": "Seven anion vacancies' levels were 0.5 eV from measured ones on average."}, "notes": ["Charges from +2 to −4 were calculated, in a supercell of 48 atoms whose images lie 11.1 Å apart. There, at one mean-value k-point, away from Γ, VASP relaxed 21 defect structures with PBEsol, and then, with r²SCAN+rVV10, the best at each charge that the defect held. A relaxation stops, often at its first step in the second functional, once it is predicted to gain under 4 meV more in the first or 8 meV in the second, and that gain is counted. One that runs out of steps may have up to 50 meV left. The size correction (after Kumagai and Oba) uses a static permittivity of 8.4 to 8.9 by axis.", "Only the nearest neighbours are listed, so longer bonds may be left out.", "The remaining notes are on the crystal's structure and ground state.", "r²SCAN+rVV10 puts Cu's and Ag's filled d levels too high, so such a compound's gap is typically 0.6 to 1.1 eV too narrow, and can close."], "caution": "Some of these results are doubtful; see the notes after them.", "structure": {"cell": {"a": 12.573, "b": 6.013, "c": 6.137, "beta": 117.71}, "sites": [["Ag", "4c", 0.133, 0, 0.873], ["Al", "4c", 0.129, 0.5251, 0.3892], ["Te", "2a", 0, 0.2886, 0], ["Se", "2b", 0, 0.7369, 0.5], ["Se", "4c", 0.2495, 0.2697, 0.7107]], "relaxed_in": "r²SCAN+rVV10", "starting_structure": "a calculated one from the Open Quantum Materials Database"}, "values": {"host_band_gap_eV": 2.19, "stable_charges": [2, 0, -1, -2], "transition_levels": [{"charges": "+2/0", "above_valence_band_eV": 0.82, "below_conduction_band_eV": 1.38}, {"charges": "0/-1", "above_valence_band_eV": 1.55, "below_conduction_band_eV": 0.64}, {"charges": "-1/-2", "above_valence_band_eV": 2.07, "below_conduction_band_eV": 0.12}]}, "ground_state": {"method": "r²SCAN+rVV10", "program": "our DFT code", "energy_above_hull_meV_per_atom": 29, "magnetic_order": "none"}, "notes_on_the_results": {"notes": ["VASP then ran HSE06 on five of the defect's structures and on the perfect cell, with the atoms held. Those are the states that were stable in r²SCAN or might become so, and the hybrid hasn't tested any other charge. The valence-band top is the perfect cell's highest level, moved by r²SCAN's step from its k-point to the true top, and the gap of 2.2 eV is HSE06's by our DFT code. These values leave out spin–orbit coupling, which narrows the ground state's gap by 0.06 eV.", "As the Fermi level rises through the gap, the defect's charge goes from +2 to 0, then −1, then −2. (+2/0) lies 0.82 eV above the valence-band top and 1.38 eV below the conduction-band bottom. It takes more than one electron at once (negative U), and there the charge +1 lies 0.68 eV higher. (0/−1) lies 1.55 eV above the valence-band top and 0.64 eV below the conduction-band bottom. (−1/−2) lies 2.07 eV above the valence-band top and 0.12 eV below the conduction-band bottom.", "Counting from the valence-band top, the study from r²SCAN+rVV10's energies, in the same gap, has (+2/0) at 0.58 eV; (0/−1) at 1.53 eV; (−1/−2) at 2.06 eV.", "At a charge of +2, one Al atom nearby moves 1.0 Å away from the site, and then has 3 Se at 2.33 to 2.36 Å, while one other Al atom moves 0.9 Å away from the site. At a charge of 0, one Ag atom nearby moves 1.9 Å towards the site, and then has 2 Ag at 2.68 to 3.14 Å, 1 Se at 2.72 Å and 2 Al at 2.74 to 2.82 Å, while one other Ag atom moves 1.8 Å towards the site. At a charge of −1, with one unpaired electron and 60% of the atoms' spin on two Ag, two Al and one Se, one Ag atom nearby moves 2.0 Å towards the site, and then has 2 Al at 2.58 to 2.77 Å, 2 Ag at 2.74 to 3.20 Å and 1 Se at 2.89 Å, while one other Ag atom moves 1.6 Å towards the site. At a charge of −2, one Ag atom nearby moves 2.0 Å towards the site, and then has 2 Al at 2.47 to 2.74 Å and 2 Ag at 2.78 to 3.18 Å, while one other Ag atom moves 1.6 Å towards the site.", "That near the conduction-band bottom, and at so high a charge, (−1/−2) may not lie in the gap at all, given the error of the correction for the cell's size."]}, "run_times": {"this_property": ["Our DFT code, r²SCAN single point, 2 runs (8 atoms): 8 s (50 k-points) and 30 s (200 k-points) on 4 vCPUs.", "Our DFT code, r²SCAN single point with band energies, 2 runs (8 atoms, 50 k-points): 9 s (bands at 5 k-points) and 18 s (bands at 106 k-points) on 4 vCPUs (AMD EPYC).", "Our DFT code, HSE06 single point with band energies (8 atoms, 50 k-points, bands at 3 k-points): 92 s on 16 vCPUs (AMD EPYC).", "Our DFT code, r²SCAN single point with band energies (8 atoms, 5×5×5 k-mesh, bands at 4 k-points): 18 s on 4 vCPUs (AMD EPYC).", "Our DFT code, r²SCAN DFPT Γ-point phonons, permittivity and Born charges with their ground state (8 atoms, 75 k-points, 7×7×7 k-mesh for the density and further k-points of its own for the field's response): 78 s on 16 vCPUs (AMD EPYC).", "pydefect, finite-size charge corrections, 28 runs: 2 to 3 s each on 4 vCPUs (AMD EPYC), summing to 67 s.", "Its runs, timed or not, include those on the perfect crystal, and the semilocal search for the defect's structures."]}}